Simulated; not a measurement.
{"formula": "Nb5V2", "space_group": "I4/mmm", "property": "relaxed structure and formation energy", "method": {"name": "r²SCAN", "program": "dft", "known_error": "On magnetic metals in our tests, it missed measured formation enthalpies by 0.08 eV per atom and volumes by 2% on average. Its competing phases and elements may have used any of our builds. Put on one zero, their energies agreed within 0.13 meV per atom in nine of ten, but about one magnetic run in fifty ended in another state."}, "notes": ["A learned potential took the relaxation's first steps, and DFT finished it. No distortion of lower symmetry was looked for, except any that an order of spins or orbitals brings, so the crystal may be unstable against one.", "The hull is built from a list of measured and predicted phases of these elements, in the same method. Most of those were relaxed by a learned potential and then loosely by DFT, which in a few left the potential's cell as it was.", "In our tests the cohesive energies of 22 transition metals missed by 0.4 eV per atom on average, and a compound carries its elements' errors in proportion.", "The states at the Fermi level are averaged over about 0.1 eV.", "A label such as Nb1 counts that element's sites, in the structure's order.", "The formation energy is relative to bcc Nb and bcc V.", "Our list of phases has no other structure of this formula, so none was compared.", "r²SCAN can give a metal moments that are too large, or that the real one lacks, and can choose the wrong order."], "caution": "Some of these results are doubtful; see the notes after them.", "values": {"formation_energy_eV_per_atom": 0.029, "energy_above_hull_meV_per_atom": 56, "cohesive_energy_eV_per_atom": 5.9, "band_gap_eV": 0.0, "states_at_fermi_level_per_eV_per_atom": 1.11, "unenhanced_sommerfeld_coefficient_mJ_per_K2_per_mol_of_atoms": 2.62, "density_g_per_cm3": 7.91, "volume_Å3_per_atom": 17.0, "magnetic_order": "antiferromagnetic", "kind_of_order_is_decided_in_this_method": true, "net_moment_μB_per_formula_unit": 0.0, "dimensions_of_bonding": 3, "is_polar": false, "nearest_neighbours_Å": {"V–V": 2.74, "Nb–V": 2.77, "Nb–Nb": 2.84}, "neighbours": {"Nb1": "14 Nb (8 at 2.84, 4 at 3.24 and 2 at 3.36 Å)", "Nb2": "5 V (4 at 2.77 and 1 at 3.04 Å) and 9 Nb (4 at 2.84, 4 at 3.24 and 1 at 3.36 Å)", "Nb3": "13 Nb (8 at 2.84, 4 at 3.24 and 1 at 3.35 Å) and 1 V at 3.23 Å", "V": "8 V (4 at 2.74 and 4 at 3.24 Å) and 6 Nb (4 at 2.77, 1 at 3.04 and 1 at 3.23 Å)"}, "lowest_mixture_of_other_formulas": [{"formula": "Nb", "share_of_atoms": 0.571}, {"formula": "NbV2", "space_group": "P6_3/mmc", "share_of_atoms": 0.429, "formation_energy_eV_per_atom": -0.063, "structure_is_by_analogy": true}], "energy_above_that_mixture_meV_per_atom": 56}, "structure": {"cell": {"a": 3.244, "c": 22.607}, "sites": [["Nb", "2a", 0, 0, 0], ["Nb", "4e", 0, 0, 0.1486], ["Nb", "4e", 0, 0, 0.4259], ["V", "4e", 0, 0, 0.283]], "relaxed_in": "r²SCAN", "before_relaxation": {"source": "a calculated one from the Alexandria database", "space_group": "I4/mmm", "cell": {"a": 3.245, "c": 22.599}, "sites": [["Nb", "2a", 0, 0, 0], ["Nb", "4e", 0, 0, 0.1506], ["Nb", "4e", 0, 0, 0.4248], ["V", "4e", 0, 0, 0.2809]]}}, "notes_on_the_results": {"notes": ["The relaxed crystal is itself among the listed phases, one from Alexandria.", "In its magnetic order, a distortion strains the crystal by up to 1.1%, which is averaged out in the structure that is given."]}, "run_times": {"relaxation_and_ground_state": ["The learned potential PET-OMat, first guess at the structure, which DFT may not use (7 atoms): 13 s on 4 vCPUs (Intel Xeon).", "r²SCAN single point, 13 runs: from 6 s (7 atoms, 81 k-points, spin-polarised) to 37 s (14 atoms, 128 k-points, spin-polarised, light settings) on 4 vCPUs, summing to 3.8 min.", "r²SCAN single point, 5 runs (spin-polarised): from 11 s (14 atoms, 196 k-points, light settings) to 21 s (28 atoms, 64 k-points, light settings) on 16 vCPUs, summing to 83 s.", "r²SCAN relaxation, 3 runs (spin-polarised): from 9 s (7 atoms, 324 k-points, 6 steps) to 17 s (14 atoms, 160 k-points, 8 steps) on 16 vCPUs, summing to 40 s.", "r²SCAN single point with band energies (14 atoms, 432 k-points, bands at 152 k-points, spin-polarised): 46 s on 16 vCPUs (Intel Xeon).", "Together these used 61 vCPU-minutes."]}}